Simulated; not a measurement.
{"formula": "MnP4O11", "space_group": "P2_1/c", "property": "altermagnetism and spin splitting", "method": {"name": "r²SCAN+U (U = 1.7 eV on Mn)", "program": "dft", "known_error": "Its classing of a given order agreed with a second analysis for all 137 antiferromagnets in our tests, so it is as sure as the calculated order and structure."}, "notes": ["These values belong to the calculated collinear order, which may well not be the real one, and another order would have others.", "The remaining notes are on the crystal's structure and ground state.", "In our tests on oxides of divalent Mn or Ni, the gap in r²SCAN with a U was mostly too narrow, by up to 1.8 eV.", "r²SCAN+U can choose the wrong magnetic order, or give one to a crystal that really has none."], "caution": "Some of these results are doubtful; see the notes after them.", "values": {"is_altermagnet": false, "largest_spin_moment_within_a_sphere_μB": 4.29, "best_other_order_less_best_altermagnet_meV_per_magnetic_atom": 0.0}, "structure": {"cell": {"a": 8.284, "b": 12.501, "c": 11.423, "beta": 131.36}, "sites": [["Mn", "4e", 0.0086, 0.469, 0.2368], ["P", "4e", 0.0006, 0.7113, 0.4001], ["P", "4e", 0.3445, 0.5035, 0.1598], ["P", "4e", 0.3508, 0.1517, 0.1007], ["P", "4e", 0.3504, 0.6672, 0.732], ["O", "4e", 0.0018, 0.6023, 0.3521], ["O", "4e", 0.0368, 0.1926, 0.6885], ["O", "4e", 0.1661, 0.2172, 0.0695], ["O", "4e", 0.2115, 0.5316, 0.1984], ["O", "4e", 0.2242, 0.7334, 0.578], ["O", "4e", 0.2209, 0.6047, 0.751], ["O", "4e", 0.2598, 0.0131, 0.5001], ["O", "4e", 0.2915, 0.0829, 0.9746], ["O", "4e", 0.4644, 0.0933, 0.26], ["O", "4e", 0.4849, 0.1017, 0.7643], ["O", "4e", 0.4873, 0.7435, 0.3625]], "relaxed_in": "r²SCAN+U (U = 1.7 eV on Mn)", "starting_structure": "a measured one from the Crystallography Open Database"}, "ground_state": {"method": "r²SCAN+U", "program": "dft", "energy_above_hull_meV_per_atom": 0, "magnetic_order": "antiferromagnetic", "kind_of_order_is_decided_in_this_method": false}, "notes_on_the_results": {"notes": ["In the calculated order, spins are opposed in all of the Mn–Mn pairs at 5.37 Å and in all at 6.16 Å. The real crystal's pattern can be another.", "It isn't an altermagnet, since an inversion takes one spin's atoms to the other's, which makes the two spins' bands the same at every k-point. Of the orders that were searched, the best altermagnet lies within 0.5 meV per Mn of it, which is too close to rank. That compares the best order of each sort on the structure and k-points of the search's rougher runs, and so leaves out what each gains by relaxing.", "The remaining notes are on the crystal's structure and ground state.", "The magnetic order is undecided, since the lowest states are too close to rank with confidence.", "The gap depends on the order: in r²SCAN+U and on the same k-points, another state, with a net moment of 2.5 μB per formula unit, has a gap that is 0.07 eV narrower."]}}